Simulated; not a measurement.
{"formula": "RbOsCl2F6", "space_group": "Pmmn", "property": "magnetic ordering temperature, exchange couplings and magnons", "method": {"name": "r²SCAN+rVV10 fit to collinear orders' energies, with a classical Monte Carlo", "program": "The DFT code and UppASD 6.0.2", "known_error": "On insulators in our tests, it came within a quarter of the measured ordering temperature for 8 of 17, and was mostly too high."}, "notes": ["These values belong to the calculated collinear order, which may well not be the real one, and another order would have others.", "The couplings are from the energies of collinear orders, with the relaxed crystal held. 15 runs were made, in cells of up to 40 atoms. The k-meshes have 12 to 24 points.", "The model leaves out anisotropy, which can hold a collinear order against a small gain.", "The Curie–Weiss temperature is much rougher than an ordering temperature, and can have the wrong sign where couplings compete.", "A coupling's neighbours are the number of such pairs that an atom of its first site has, on average.", "With the same couplings, quantum spins S would have mean-field and Curie–Weiss temperatures (S + 1)/S times as large as these classical ones.", "The values leave out spin–orbit coupling.", "The remaining notes are on the crystal's structure and ground state.", "Without a U, the gap in r²SCAN+rVV10 of a compound with moments on an open d shell can be several times too narrow.", "With spin–orbit coupling a gap in r²SCAN+rVV10 is usually too narrow, so it needn't be nearer the real one than the gap without.", "The magnetic orders were compared without spin–orbit coupling, which is strong on Os, and can change which is lowest.", "r²SCAN+rVV10 can choose the wrong magnetic order, or give one to a crystal that really has none."], "caution": "The crystal's structure or ground state is in some doubt; see the notes after the results.", "values": {"neel_temperature_K": null, "mean_field_temperature_K": null, "curie_weiss_temperature_K": -6.0, "model_keeps_the_order": false, "magnon_bandwidth_meV": null, "mean_spins_with_what_they_induce_μB": {"Os": 3.0}, "chief_couplings": [{"pair": "Os–Os", "distance_Å": 5.69, "neighbours": 4, "spins": "opposed", "J_meV": -0.31}, {"pair": "Os–Os", "distance_Å": 6.27, "neighbours": 2, "spins": "parallel", "J_meV": -0.15}, {"pair": "Os–Os", "distance_Å": 8.41, "neighbours": 2, "spins": "parallel", "J_meV": -0.01}]}, "structure": {"origin_choice": 2, "cell": {"a": 6.268, "b": 7.409, "c": 8.414}, "sites": [["Rb", "2a", 0.25, 0.25, 0.0869], ["Os", "2b", 0.25, 0.75, 0.3239], ["Cl", "4e", 0.25, 0.615, 0.7924], ["F", "4e", 0.25, 0.4956, 0.3199], ["F", "4f", 0.5348, 0.25, 0.5238], ["F", "4f", 0.5362, 0.25, 0.8398]], "relaxed_in": "r²SCAN+rVV10", "starting_structure": "a calculated one from the Alexandria database"}, "ground_state": {"method": "r²SCAN+rVV10", "program": "dft", "energy_above_hull_meV_per_atom": 84, "magnetic_order": "antiferromagnetic"}, "notes_on_the_results": {"notes": ["They are fitted to E = −Σ J e·e over pairs of unit vectors, so a positive J favours parallel spins. There are 5 couplings, out to 8.4 Å, which take in those of longer bonds. Of the couplings, 2 are too small to tell from none, and taken as none. The fit misses the energies by 0.01 meV per spin, where those energies span 1.3 meV per spin.", "All of one atom's couplings add up to: Os +0.92 meV. In such a sum each counts as positive where it favours this order. In the model, parallel spins lie 1.2 meV per spin above this order, with the structure held.", "Cooled in UppASD, the model ends in another collinear order, 0.02 meV per spin below this order. That gain is 4.1% of the cooled state's energy. In that state the Os–Os pairs at 8.41 Å that are parallel in this order have a mean cosine of −1.00.", "In a classical Monte Carlo (UppASD) the cooled state orders at 1.5 K, against 3.7 K in mean field. Since that state isn't the collinear order that was calculated, neither of its temperatures is given as a value.", "The remaining notes are on the crystal's structure and ground state.", "The crystal's relaxation moved far from the starting structure."]}, "run_times": {"this_property": ["r²SCAN+rVV10 single point, 2 runs (20 atoms, 24 k-points, spin-polarised): 24 to 33 s each on 4 vCPUs (Intel Xeon).", "r²SCAN+rVV10 single point, 13 runs (40 atoms, spin-polarised): from 12 s (12 k-points) to 27 s (18 k-points) on 16 vCPUs (Intel Xeon), summing to 3.9 min.", "UppASD, classical Heisenberg Monte Carlo temperature scan with the model's ground state (2 spins and 8 couplings per cell, supercells of some thousands of spins): 20 s on 16 vCPUs (Intel Xeon).", "Together these used 71 vCPU-minutes."]}}